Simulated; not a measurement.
{"formula": "K3AgZn2F9", "space_group": "P-3m1", "property": "electric field gradients and quadrupole couplings", "method": {"name": "r²SCAN", "program": "dft", "known_error": "In our tests on 74 crystals, none a known magnet or with a U, 83 quadrupole couplings lay typically 10% from the measured ones, but small ones can be far off, and in four salts with nearly degenerate d orbitals Fe's Mössbauer splittings were mostly 1.6 to 3 times too large."}, "notes": ["The gradients are for atoms at rest. Vzz is the tensor's principal value of largest size. A coupling is the size of eQVzz/h, for the isotope's tabulated quadrupole moment Q (Stone, IAEA, INDC(NDS)-0833, 2021). A site's number counts its element's sites in the structure's order.", "The gradients are those of the magnetic state, whose order, uneven filling of the orbitals or slight distortion can give a site a gradient or an asymmetry that the structure's symmetry forbids. Where it makes a site's atoms differ, the largest is given. An NQR line leaves out the hyperfine field of that order, which would split it.", "The remaining notes are on the crystal's structure and ground state.", "Without a U, r²SCAN can turn an insulating oxide or halide with moments into a metal.", "r²SCAN can give a metal moments that are too large, or that the real one lacks, and can choose the wrong order."], "caution": "The crystal's structure or ground state is in some doubt; see the notes after the results.", "values": {"sites": {"K1": {"Vzz_1e21_V_per_m2": 0.07, "asymmetry": 0.0, "isotope": "39K", "quadrupole_coupling_size_MHz": 0.109, "highest_NQR_line_MHz": 0.055}, "K2": {"Vzz_1e21_V_per_m2": 0.06, "asymmetry": 0.0, "isotope": "39K", "quadrupole_coupling_size_MHz": 0.081, "highest_NQR_line_MHz": 0.04}, "Ag": {"Vzz_1e21_V_per_m2": -0.46, "asymmetry": 0.0}, "Zn": {"Vzz_1e21_V_per_m2": 0.06, "asymmetry": 0.0, "Vzz_axis": "along c", "isotope": "67Zn", "quadrupole_coupling_size_MHz": 0.183, "highest_NQR_line_MHz": 0.055}, "F1": {"Vzz_1e21_V_per_m2": 9.75, "asymmetry": 0.0}, "F2": {"Vzz_1e21_V_per_m2": 11.3, "asymmetry": 0.01}}}, "structure": {"cell": {"a": 5.842, "c": 7.205}, "sites": [["K", "1a", 0, 0, 0], ["K", "2d", "1/3", "2/3", 0.3355], ["Ag", "1b", 0, 0, 0.5], ["Zn", "2d", "1/3", "2/3", 0.8446], ["F", "3e", 0.5, 0, 0], ["F", "6i", 0.1748, 0.8252, 0.6807]], "relaxed_in": "r²SCAN", "starting_structure": "a calculated one from the Alexandria database"}, "ground_state": {"method": "r²SCAN", "program": "dft", "energy_above_hull_meV_per_atom": 24, "magnetic_order": "ferromagnetic", "kind_of_order_is_decided_in_this_method": false}, "notes_on_the_results": {"notes": ["At K1, K2, Ag, F1 and F2, a coarser mesh of k-points may change the gradient by up to a quarter, or by 0.04 × 10²¹ V/m² where it is small.", "The remaining notes are on the crystal's structure and ground state.", "The magnetic order is undecided, since the lowest states are too close to rank with confidence.", "The Ag ions lie on a symmetry axis and, by a rough count from the net moment, may have their d level partly filled. Uniform strains that split it led to no clearly lower state, but no run started from a Jahn–Teller distortion that alternates from ion to ion. So r²SCAN could have missed a gap that needs such a distortion, or an order of the orbitals or charges.", "The ground state's Fermi level lies about 0.3 eV below a gap of about 3.4 eV, with 1 hole between them for every 15 atoms."]}, "run_times": {"this_property": ["r²SCAN single point with electric field gradients, 2 runs (15 atoms, spin-polarised): 41 s (525 k-points) and 67 s (972 k-points) on 16 vCPUs (Intel Xeon)."]}}